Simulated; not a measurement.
{"formula": "MoS2", "space_group": "P6_3/mmc", "property": "electric field gradients and quadrupole couplings", "method": {"name": "r²SCAN+rVV10", "program": "dft", "known_error": "In our tests on 74 crystals, 83 quadrupole couplings of various elements lay typically 10% from the measured ones, and within 25% four times in five, though small ones can be far off."}, "notes": ["The gradients are for atoms at rest. Vzz is the tensor's principal value of largest size. A coupling is the size of eQVzz/h, for the isotope's tabulated quadrupole moment Q (Stone, IAEA, INDC(NDS)-0833, 2021).", "The remaining notes are on the crystal's structure and ground state.", "A crystal with this formula and space group has been made, but this one began from another, predicted structure, and needn't have the same arrangement of atoms.", "The gap in r²SCAN+rVV10 is typically 20 to 30% too narrow, by our tests."], "structure": {"cell": {"a": 3.171, "c": 13.567}, "sites": [["Mo", "2c", "1/3", "2/3", 0.25], ["S", "4e", 0, 0, 0.1353]], "relaxed_in": "r²SCAN+rVV10", "starting_structure": "a calculated one from the Alexandria database"}, "values": {"sites": {"Mo": {"Vzz_1e21_V_per_m2": -7.62, "asymmetry": 0.0, "isotope": "95Mo", "quadrupole_coupling_size_MHz": 4.05, "highest_NQR_line_MHz": 1.22}, "S": {"Vzz_1e21_V_per_m2": -5.65, "asymmetry": 0.0, "Vzz_axis": "along c", "isotope": "33S", "quadrupole_coupling_size_MHz": 9.49, "highest_NQR_line_MHz": 4.74}}}, "measured": ["Measured: field gradient asymmetry 0.01 (for Mo, by magic-angle-spinning NMR, on a powder).", "Measured: quadrupole coupling 3.61 MHz (for Mo, for ⁹⁵Mo, by magic-angle-spinning NMR, on a powder)."], "ground_state": {"method": "r²SCAN+rVV10", "program": "dft", "energy_above_hull_meV_per_atom": 24, "magnetic_order": "none"}, "notes_on_the_results": {"notes": ["By Löwdin's projections, S's p orbital along the axis of Vzz holds 1.56 electrons, and the two across it 1.38 each on average. These counts move charge from anions to cations, so they compare only between sites with like neighbours, and to about 0.03 electron. In our tests an imbalance of under 0.2 electron followed the gradient poorly.", "The remaining notes are on the crystal's structure and ground state.", "The crystal lies 24 meV per atom above another structure of this formula, a measured one (COD 1531960) in space group P6_3/mmc too but with its atoms arranged differently."]}, "run_times": {"this_property": ["r²SCAN+rVV10 single point with electric field gradients (6 atoms, 432 k-points): 6 s on 4 vCPUs (AMD EPYC).", "r²SCAN+rVV10 single point (6 atoms, 432 k-points): 6 s on 4 vCPUs (AMD EPYC).", "Together these used 48 vCPU-seconds."]}}